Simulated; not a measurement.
{"formula": "VFe2Rh", "space_group": "P4/mmm", "property": "band gap", "method": {"name": "HSE06, without phonons or spin–orbit coupling", "program": "dft", "known_error": "In our tests HSE06 closed several narrow gaps, of up to 0.3 eV, and an optical one of 0.75 eV. A zero can also be false where the real crystal has a lower symmetry."}, "notes": ["The remaining notes are on the crystal's structure and ground state.", "r²SCAN puts the magnetic metals Cr, Fe and Co too low in energy beside many of their compounds, so one that has been made can seem unstable, most of all where that element is among its competing phases.", "r²SCAN can give a metal moments that are too large, or that the real one lacks, and can choose the wrong order."], "values": {"band_gap_eV": 0.0}, "structure": {"cell": {"a": 3.703, "c": 3.742}, "sites": [["V", "1a", 0, 0, 0], ["Fe", "2e", 0, 0.5, 0.5], ["Rh", "1c", 0.5, 0.5, 0]], "relaxed_in": "r²SCAN", "starting_structure": "a calculated one from the Alexandria database"}, "ground_state": {"method": "r²SCAN", "program": "dft", "energy_above_hull_meV_per_atom": 60, "band_gap_eV": 0.0, "magnetic_order": "ferrimagnetic"}, "notes_on_the_results": {"notes": ["Neither spin has a gap at the Fermi level in HSE06."]}, "run_times": {"this_property": ["HSE06 single point with band energies (4 atoms, 250 k-points, bands at 7 k-points, spin-polarised): 21 s on 16 vCPUs (AMD EPYC).", "HSE06 single point (4 atoms, 250 k-points, spin-polarised): 16 s on 16 vCPUs (AMD EPYC).", "Together these used 9.9 vCPU-minutes."]}}